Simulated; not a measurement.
{"formula": "La2Pd3AgSb4", "space_group": "P-4m2", "property": "orbital make-up of the electronic states", "method": {"name": "r²SCAN, with Löwdin's projections of the states", "program": "our DFT code", "known_error": "In our tests on 61 crystals, our DFT code and VASP agreed within 0.05 eV on a centre and 1 point on a share nine times in ten, but another choice of orbitals often changes a share by 10 to 60% of itself, and typically moves a centre by 0.1 eV, or by 0.3 for an early metal's d and 0.7 for a metal's p."}, "notes": ["Our DFT code projects the states on free atoms' orbitals, made orthogonal by Löwdin's method, and our own script averages over energy, so counts and shares are approximate.", "A shell's centre is the mean energy of the middle 80% of its filled states, over all its element's atoms, and its marks are the means around their 10% and 90% points. Its count includes its share of the bonds, so a formally empty shell has one too.", "Energies are from the Fermi level, and states are counted down to −12 eV, or −17 for La 5d, Sb 5s and Sb 5p. A shell may have gaps between its marks, so its centre is a mean and needn't be a level. Weight in a distant band can pull a mark far out, and the centre too.", "Densities of states are of both spins, and are converged to about 5%, except beside narrow peaks and in dips. Those at the Fermi level are averaged over about 0.1 eV, so beside a steep edge they take in its tail.", "The rest of the states lies in shells that aren't named, such as most elements' outer s, or in no orbital, as between the atoms. Most metals' empty p shells aren't projected on, so their neighbours' counts and shares take in part of that weight.", "The d shell of La is wide enough to take in part of the neighbours' states, so its weight in the filled states and at the Fermi level can be too high.", "The f shell of La is empty in the free atom, so its count is mixed in from other states, and its weight in the filled states and at the Fermi level depends much on the projection.", "These states are calculated without spin–orbit coupling, which would split Sb 5p."], "values": {"filled_shells": {"La 5d": {"electrons_per_atom": 2.1, "centre_eV": -2.56, "lower_mark_eV": null, "upper_mark_eV": -0.5}, "La 4f": {"electrons_per_atom": 0.2, "centre_eV": -1.59, "lower_mark_eV": -4.8, "upper_mark_eV": -0.2}, "Pd 4d": {"electrons_per_atom": 9.3, "centre_eV": -3.55, "lower_mark_eV": -5.2, "upper_mark_eV": -1.8}, "Ag 4d": {"electrons_per_atom": 9.8, "centre_eV": -5.51, "lower_mark_eV": -6.0, "upper_mark_eV": -4.0}, "Sb 5s": {"electrons_per_atom": 1.6, "centre_eV": -9.92, "lower_mark_eV": -11.4, "upper_mark_eV": -4.0}, "Sb 5p": {"electrons_per_atom": 3.5, "centre_eV": -3.57, "lower_mark_eV": -6.0, "upper_mark_eV": -0.9}}, "states_at_the_fermi_level_per_eV_per_atom": 0.36, "mean_states_per_eV_per_atom_in_ranges_from_the_fermi_level": {"−1.5 to 0 eV": 0.48, "−0.3 to 0 eV": 0.35, "0 to 0.3 eV": 0.35, "0 to 1.5 eV": 0.68}, "shares_at_the_fermi_level_percent": {"Sb 5p": 38, "La 5d": 22, "Pd 4d": 21, "La 4f": 7, "Sb 5s": 4, "Ag 4d": 2, "the rest": 6}, "states_at_the_fermi_level_per_eV_per_atom_of_its_element": {"La 5d": 0.4, "La 4f": 0.13, "Pd 4d": 0.25, "Ag 4d": 0.059, "Sb 5s": 0.036, "Sb 5p": 0.34}}, "structure": {"cell": {"a": 4.67, "c": 10.754}, "sites": [["La", "2g", 0, 0.5, 0.2465], ["Pd", "1a", 0, 0, 0], ["Pd", "2g", 0, 0.5, 0.6221], ["Ag", "1b", 0.5, 0.5, 0], ["Sb", "1c", 0.5, 0.5, 0.5], ["Sb", "1d", 0, 0, 0.5], ["Sb", "2g", 0, 0.5, 0.8647]], "relaxed_in": "r²SCAN", "starting_structure": "a calculated one from the Alexandria database"}, "ground_state": {"method": "r²SCAN", "program": "our DFT code", "energy_above_hull_meV_per_atom": 32, "magnetic_order": "none"}, "notes_on_the_results": {"notes": ["Part of La 5d lies far down, among the s bands, which pull its lower mark down to −7.6 eV, so that isn't given as a value.", "Within 1.5 eV of the Fermi level the density of states, per eV and atom and averaged over about 0.1 eV, is highest (5.02) at the upper end of that range. Within 1.5 eV of the Fermi level it is lowest (0.25) at +0.75 eV."]}, "run_times": {"this_property": ["Our DFT code, r²SCAN single point with density of states (10 atoms, 256 k-points, 1,176-point k-mesh for the density of states): 39 s on 16 vCPUs (AMD EPYC)."]}}